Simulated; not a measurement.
{"formula": "PtCuZn3Sn2", "space_group": "P6_3/mmc", "property": "Mössbauer parameters", "of": {"nucleus": "119Sn"}, "method": {"name": "r²SCAN", "program": "dft", "known_error": "In our tests its isomer shifts missed 27 measured ones by 0.12 mm/s on average, and its splittings were typically a quarter off, and too large for tin(II)."}, "notes": ["The parameters are for atoms at rest. Velocities are for the γ ray of 23.87 keV. The splitting has the sign of eQVzz, for the excited level's tabulated quadrupole moment Q of −132 mb (Stone, IAEA, INDC(NDS)-0833, 2021).", "The isomer shift is against CaSnO₃ or SnO₂, from the density at the nucleus by a straight line that is fitted to the measured shifts of 27 sites. How well it ranks similar crystals hasn't been tested.", "Spin–orbit coupling is left out, which can move the gradients at and beside Pt and Sn. In our tests it moved some heavy elements' by next to nothing, and Bi's in Bi₂Se₃ by over half.", "The remaining notes are on the crystal's structure and ground state.", "r²SCAN puts grey tin, the reference for Sn, about 0.1 eV per atom too far below white tin, the metal (against the real difference in Mehl et al., arXiv:2010.07168). So a metal's formation energy can be about 0.1 eV too high for each Sn atom, as our fit to measured intermetallics also finds, with a wide scatter. That changes its energy above the hull only where elemental Sn is a competing phase."], "values": {"sites": {"Sn": {"isomer_shift_mm_per_s": 1.83, "quadrupole_splitting_mm_per_s": -0.26, "Vzz_1e21_V_per_m2": 3.15, "asymmetry": 0, "Vzz_axis": "along c (towards a neighbouring Cu)"}}}, "structure": {"cell": {"a": 4.295, "c": 15.398}, "sites": [["Pt", "2a", 0, 0, 0], ["Cu", "2c", "1/3", "2/3", 0.25], ["Zn", "2d", "1/3", "2/3", 0.75], ["Zn", "4e", 0, 0, 0.1706], ["Sn", "4f", "1/3", "2/3", 0.0743]], "relaxed_in": "r²SCAN", "starting_structure": "a calculated one, made by putting other elements into a structure from the Materials Project or the Crystallography Open Database and relaxing it with the learned potential PET-OMat"}, "ground_state": {"method": "r²SCAN", "program": "dft", "energy_above_hull_meV_per_atom": 49, "magnetic_order": "none"}, "notes_on_the_results": {"notes": ["By Löwdin's projections, Sn's valence shell holds 1.57 s and 3.06 p electrons, of which the p orbital along the axis of Vzz holds 1.02 electrons, and the two across it 1.02 each on average. These counts move charge from anions to cations, so they compare only between sites with like neighbours, and to about 0.03 electron. In our tests an imbalance of under 0.2 electron followed the gradient poorly. In a few test crystals an s electron was worth about +3.6 mm/s of shift, and a p electron −0.4."]}, "run_times": {"this_property": ["r²SCAN single point with electric field gradients (14 atoms, 1,125 k-points): 13 s on 16 vCPUs (AMD EPYC).", "r²SCAN single point with electric field gradients (14 atoms, 576 k-points): 36 s on 4 vCPUs (AMD EPYC).", "r²SCAN single point (14 atoms, 576 k-points): 55 s on 4 vCPUs (AMD EPYC).", "Together these used 9.5 vCPU-minutes."]}}